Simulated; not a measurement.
{"formula": "Pd2Pt3Zn2", "space_group": "C2/m", "property": "plasma frequency and Fermi velocity", "method": {"name": "r²SCAN", "program": "The DFT code and BoltzTraP2 26.3.1", "known_error": "In our tests on 28 metals, its plasma frequencies missed the measured ones by 13% in the median and were mostly too high, most of all in the magnets Fe and FeSn, at 1.7 and 2.6 times the measured."}, "notes": ["BoltzTraP2 interpolated the bands from 11827 irreducible k-points. The sums over the Fermi surface are at 300 K, without spin–orbit coupling. The plasma frequency is Drude's, unscreened. All electrons are taken to have one mean free path λ, which isn't calculated. Correlations that make electrons heavier are left out."], "values": {"plasma_frequency_eV": 4.54, "rms_fermi_velocity_1e5_m_per_s": 4.71, "resistivity_times_mean_free_path_1e-16_ohm_m2": 12.6, "lowest_plasma_frequency_eV": 4.14, "highest_plasma_frequency_eV": 5.22, "resistivity_times_mean_free_path_along_best_axis_1e-16_ohm_m2": 9.84, "resistivity_times_mean_free_path_along_worst_axis_1e-16_ohm_m2": 15.5}, "structure": {"cell": {"a": 8.76, "b": 3.904, "c": 6.001, "beta": 96.46}, "sites": [["Pd", "4i", 0.4199, 0, 0.296], ["Pt", "2a", 0, 0, 0], ["Pt", "4i", 0.2888, 0, 0.8431], ["Zn", "4i", 0.1387, 0, 0.4218]], "relaxed_in": "r²SCAN", "starting_structure": "a calculated one from the Alexandria database"}, "ground_state": {"method": "r²SCAN", "program": "dft", "energy_above_hull_meV_per_atom": 49, "magnetic_order": "none"}, "notes_on_the_results": {"notes": ["The plasma frequency is 5.22 eV along b, 4.18 along a and 4.14 normal to the ab plane, with a root mean square of 4.54. On their own k-mesh, these sums have 0.52 states per eV and atom at the Fermi level.", "The resistivity times λ is 9.84 × 10⁻¹⁶ Ω m² along b, 13.8 at 13° from the normal to the bc plane and 15.5 at 13° from c, with a harmonic mean of 12.6."]}, "run_times": {"this_property": ["r²SCAN single point with band energies, 18 runs (7 atoms, 480 k-points): from 11 s (bands at 216 k-points) to 23 s (bands at 1,513 k-points) on 16 vCPUs (AMD EPYC), summing to 4.9 min.", "BoltzTraP2, band interpolation and Boltzmann transport, 3 runs (7 atoms, 5 bands): from 6 s (216 irreducible k-points) to 15 s (1,513 irreducible k-points) on 4 vCPUs (AMD EPYC), summing to 28 s.", "BoltzTraP2, band interpolation and Boltzmann transport, 2 runs (7 atoms, 5 bands): 36 s (4,016 irreducible k-points) and 8.5 min (11,827 irreducible k-points) on 32 vCPUs.", "Together these used 6.2 vCPU-hours."]}}